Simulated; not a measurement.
{"formula": "BaSrBr4", "space_group": "R-3m", "property": "spin–orbit splittings at the band edges", "method": {"name": "r²SCAN with spin–orbit coupling", "program": "dft", "known_error": "In our tests on 11 semiconductors with no atom heavier than tellurium, r²SCAN's split-off energies were typically 5% under the measured ones (in Carrier and Wei, arXiv:cond-mat/0403409), while its gaps are usually too narrow, and its spin splittings have had only one test against measurement (Sakano et al., arXiv:1205.3005)."}, "notes": ["The bands, and so the gap, were made self-consistent with spin–orbit coupling, with no atom moved.", "The crystal has an inversion, which with time reversal keeps every level twofold, so no band's spins are split.", "Coordinates of k are in the reciprocal axes of the conventional cell.", "The remaining notes are on the crystal's structure and ground state.", "The gap of a halide in r²SCAN+rVV10 is typically 25 to 35% too narrow, by our tests."], "values": {"r²SCAN_gap_without_the_coupling_eV": 5.04, "r²SCAN_gap_with_the_coupling_eV": 5.03, "valence_top_at": "zone-boundary point k = (0, 0.5, 1)", "conduction_bottom_at": "Γ", "valence_spin_splitting_meV": 0, "valence_spin_splitting_coefficient_α_eV_Å": 0, "conduction_spin_splitting_meV": 0, "conduction_spin_splitting_coefficient_α_eV_Å": 0}, "structure": {"cell": {"a": 5.318, "c": 25.943}, "sites": [["Ba", "3a", 0, 0, 0], ["Sr", "3b", 0, 0, 0.5], ["Br", "6c", 0, 0, 0.1284], ["Br", "6c", 0, 0, 0.3784]], "relaxed_in": "r²SCAN+rVV10", "starting_structure": "a calculated one from the Alexandria database"}, "ground_state": {"method": "r²SCAN+rVV10", "program": "dft", "energy_above_hull_meV_per_atom": 30, "magnetic_order": "none"}, "notes_on_the_results": {"notes": ["Without the coupling, neither edge is a threefold level that lies clear of the other bands, so no split-off energy is given."]}, "run_times": {"this_property": ["r²SCAN single point, 2 runs (6 atoms): 5 s (49 k-points) and 7 s (196 k-points) on 4 vCPUs (Intel Xeon).", "r²SCAN single point with band energies, 2 runs (6 atoms, 49 k-points): 6 s (bands at 8 k-points) and 10 s (bands at 36 k-points) on 4 vCPUs (Intel Xeon).", "r²SCAN+SOC single point with band energies (6 atoms, 49 k-points, with a search for the band edges over many further k-points): 13 s on 16 vCPUs (Intel Xeon).", "Together these used 5.3 vCPU-minutes."]}}